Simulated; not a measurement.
{"formula": "PdCu5Al2", "space_group": "Pbam", "property": "plasma frequency and Fermi velocity", "method": {"name": "r²SCAN", "program": "The DFT code and BoltzTraP2 26.3.1", "known_error": "In our tests on 28 metals, its plasma frequencies missed the measured ones by 13% in the median and were mostly too high, most of all in the magnets Fe and FeSn, at 1.7 and 2.6 times the measured."}, "notes": ["BoltzTraP2 interpolated the bands from 8800 irreducible k-points. The sums over the Fermi surface are at 300 K, without spin–orbit coupling. The plasma frequency is Drude's, unscreened. All electrons are taken to have one mean free path λ, which isn't calculated. Correlations that make electrons heavier are left out."], "structure": {"cell": {"a": 5.237, "b": 10.478, "c": 3.647}, "sites": [["Pd", "2a", 0, 0, 0], ["Cu", "2c", 0, 0.5, 0], ["Cu", "4g", 0.0103, 0.2551, 0], ["Cu", "4h", 0.2361, 0.6312, 0.5], ["Al", "4h", 0.2412, 0.876, 0.5]], "relaxed_in": "r²SCAN", "starting_structure": "a calculated one from the Alexandria database"}, "values": {"plasma_frequency_eV": 6.92, "rms_fermi_velocity_1e5_m_per_s": 8.33, "resistivity_times_mean_free_path_1e-16_ohm_m2": 9.0, "lowest_plasma_frequency_eV": 6.58, "highest_plasma_frequency_eV": 7.18, "resistivity_times_mean_free_path_along_best_axis_1e-16_ohm_m2": 8.58, "resistivity_times_mean_free_path_along_worst_axis_1e-16_ohm_m2": 9.5}, "ground_state": {"method": "r²SCAN", "program": "dft", "energy_above_hull_meV_per_atom": 41, "magnetic_order": "none"}, "notes_on_the_results": {"notes": ["The plasma frequency is 7.18 eV along c, 6.97 along b and 6.58 along a, with a root mean square of 6.92. On their own k-mesh, these sums have 0.33 states per eV and atom at the Fermi level.", "The resistivity times λ is 8.58 × 10⁻¹⁶ Ω m² along c, 8.98 along b and 9.50 along a, with a harmonic mean of 9.00."]}, "run_times": {"this_property": ["r²SCAN single point with band energies, 31 runs (16 atoms, 216 k-points): from 8 s (bands at 80 k-points) to 37 s (bands at 469 k-points) on 16 vCPUs (AMD EPYC), summing to 12 min.", "BoltzTraP2, band interpolation and Boltzmann transport, 4 runs (16 atoms, 8 bands): from 12 s (80 irreducible k-points) to 16 s (1,190 irreducible k-points) on 4 vCPUs (Intel Xeon), summing to 57 s.", "BoltzTraP2, band interpolation and Boltzmann transport, 2 runs (16 atoms, 8 bands): 45 s (3,276 irreducible k-points) and 5.9 min (8,800 irreducible k-points) on 32 vCPUs.", "Together these used 6.8 vCPU-hours."]}}